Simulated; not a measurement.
{"series": "On β-Si₃N₄(0001) with 6.0 F and 6.0 NH per nm², SiL₄ hands one L to one Si atom, and leaves with one of the surface's halogen atoms", "what_changes": "the ligand L", "about": "These values are gathered from the members' own records, and the series may have further members that aren't given here. A pair of members is compared in the methods that have both. The methods disagree on it if two put it in opposite orders, each by more than any stated margin, and it's otherwise too close to tell if one is within that margin. Signs are counted likewise. A percentage is null where the mean size is within the margin. Agreement between methods doesn't show that they're right.", "quantities": [{"quantity": "the barrier from the lowest earlier minimum on the surface to the saddle, in eV", "methods_and_checks": ["A model of a step in thermal atomic layer etching. Materials and reagents are varied systematically, so this pair needn't be a known or workable etch. A star marks what is bound to the surface. Each gas is the one written molecule, though some would condense or form dimers, as those of Al and Ga do strongly. Plane-wave PAW DFT on slabs in the DFT code, with no zero-point terms. A learned potential proposed the structures, r²SCAN+rVV10 converged them, and any other method is a single point on those. This sort missed our check against the temperatures at which chlorosilanes begin to exchange Cl for F on fluoride powders, which tests only an order. Over 14 cases, the path's highest point over the free reagent in r²SCAN+rVV10 put 16 of 22 like pairs (73%) in the measured order, where the mark was 75% and chance gives 50%. No other reagent or sort of surface was tested. Si(CH₃)₄, which doesn't react, lay above SiCl₄ on 5 of the 5 fluorides that have both values, where the mark was 5 of 6. No single step's measured barrier was found. RPBE has no dispersion term, so can put a state that dispersion binds, as it does a large adsorbed molecule, far too high. The methods' agreement is therefore also counted without it. A value “on a cluster” is a hybrid's on the slab, corrected to the named method on a cluster that is cut from it, and so isn't independent of that hybrid's. A search with twice the effort and another seed led DFT to a highest saddle or a product over 0.1 eV lower in 8 of 28 repeated cases (by up to 1.19 eV), and to another sort of outcome in 3. On bare oxides alone, it found a lower one in 4 of 7. "], "members": [{"member": "CH₃", "note": "F* + Si(CH₃)₄ → CH₃* + SiF(CH₃)₃. Si goes to a terminal F of the same Si atom. Its own record lists a doubt.", "r²SCAN+rVV10": 3.46, "CCSD(T) on a cluster": 3.62, "HSE06-D3(BJ)": 3.52, "rev-vdW-DF2": 3.32, "RPBE": 3.91, "ωB97M-V": 3.44}, {"member": "Cl", "note": "F* + SiCl₄ → Cl* + SiFCl₃. Si goes to a terminal F of the same Si atom. Its own record lists a doubt.", "r²SCAN+rVV10": 2.39, "CCSD(T) on a cluster": 2.55, "HSE06-D3(BJ)": 2.39, "rev-vdW-DF2": 2.3, "RPBE": 2.94, "ωB97M-V": 2.38}], "agreement": {"margin": 0.03, "all methods but CCSD(T) on a cluster and RPBE": {"on_each_member's_sign": {"agree": 2, "disagree": 0}, "on_each_pair's_order": {"agree": 1, "disagree": 0}}, "all methods": {"on_each_member's_sign": {"agree": 2, "disagree": 0}, "on_each_pair's_order": {"agree": 1, "disagree": 0}}, "HSE06-D3(BJ) against r²SCAN+rVV10": {"on_each_member's_sign": {"agree": 2, "disagree": 0}, "on_each_pair's_order": {"agree": 1, "disagree": 0}, "mean_difference": 0.03, "mean_absolute_difference_as_percent_of_the_mean_size": 1.0, "mean_absolute_difference_in_changes_between_members_as_percent_of_their_mean_size": 5.6}, "rev-vdW-DF2 against r²SCAN+rVV10": {"on_each_member's_sign": {"agree": 2, "disagree": 0}, "on_each_pair's_order": {"agree": 1, "disagree": 0}, "mean_difference": -0.115, "mean_absolute_difference_as_percent_of_the_mean_size": 3.9, "mean_absolute_difference_in_changes_between_members_as_percent_of_their_mean_size": 4.7}, "ωB97M-V against r²SCAN+rVV10": {"on_each_member's_sign": {"agree": 2, "disagree": 0}, "on_each_pair's_order": {"agree": 1, "disagree": 0}, "mean_difference": -0.015, "mean_absolute_difference_as_percent_of_the_mean_size": 0.5, "mean_absolute_difference_in_changes_between_members_as_percent_of_their_mean_size": 0.9}, "CCSD(T) on a cluster against r²SCAN+rVV10": {"on_each_member's_sign": {"agree": 2, "disagree": 0}, "on_each_pair's_order": {"agree": 1, "disagree": 0}, "mean_difference": 0.16, "mean_absolute_difference_as_percent_of_the_mean_size": 5.5, "mean_absolute_difference_in_changes_between_members_as_percent_of_their_mean_size": 0.0}, "RPBE against r²SCAN+rVV10": {"on_each_member's_sign": {"agree": 2, "disagree": 0}, "on_each_pair's_order": {"agree": 1, "disagree": 0}, "mean_difference": 0.5, "mean_absolute_difference_as_percent_of_the_mean_size": 17.1, "mean_absolute_difference_in_changes_between_members_as_percent_of_their_mean_size": 9.3}}}, {"quantity": "the largest rise on the whole way from the reactants to the products, any desorption included, in eV", "methods_and_checks": ["A model of a step in thermal atomic layer etching. Materials and reagents are varied systematically, so this pair needn't be a known or workable etch. A star marks what is bound to the surface. Each gas is the one written molecule, though some would condense or form dimers, as those of Al and Ga do strongly. Plane-wave PAW DFT on slabs in the DFT code, with no zero-point terms. A learned potential proposed the structures, r²SCAN+rVV10 converged them, and any other method is a single point on those. This sort missed our check against the temperatures at which chlorosilanes begin to exchange Cl for F on fluoride powders, which tests only an order. Over 14 cases, the path's highest point over the free reagent in r²SCAN+rVV10 put 16 of 22 like pairs (73%) in the measured order, where the mark was 75% and chance gives 50%. No other reagent or sort of surface was tested. Si(CH₃)₄, which doesn't react, lay above SiCl₄ on 5 of the 5 fluorides that have both values, where the mark was 5 of 6. No single step's measured barrier was found. RPBE has no dispersion term, so can put a state that dispersion binds, as it does a large adsorbed molecule, far too high. The methods' agreement is therefore also counted without it. A value “on a cluster” is a hybrid's on the slab, corrected to the named method on a cluster that is cut from it, and so isn't independent of that hybrid's. A search with twice the effort and another seed led DFT to a highest saddle or a product over 0.1 eV lower in 8 of 28 repeated cases (by up to 1.19 eV), and to another sort of outcome in 3. On bare oxides alone, it found a lower one in 4 of 7. "], "members": [{"member": "CH₃", "note": "F* + Si(CH₃)₄ → CH₃* + SiF(CH₃)₃. Si goes to a terminal F of the same Si atom. Its own record lists a doubt.", "r²SCAN+rVV10": 3.46, "CCSD(T) on a cluster": 3.62, "HSE06-D3(BJ)": 3.52, "rev-vdW-DF2": 3.32, "RPBE": 4.18, "ωB97M-V": 3.44}, {"member": "Cl", "note": "F* + SiCl₄ → Cl* + SiFCl₃. Si goes to a terminal F of the same Si atom. Its own record lists a doubt.", "r²SCAN+rVV10": 2.39, "CCSD(T) on a cluster": 2.55, "HSE06-D3(BJ)": 2.39, "rev-vdW-DF2": 2.3, "RPBE": 3.18, "ωB97M-V": 2.38}], "agreement": {"margin": 0.03, "all methods but CCSD(T) on a cluster and RPBE": {"on_each_member's_sign": {"agree": 2, "disagree": 0}, "on_each_pair's_order": {"agree": 1, "disagree": 0}}, "all methods": {"on_each_member's_sign": {"agree": 2, "disagree": 0}, "on_each_pair's_order": {"agree": 1, "disagree": 0}}, "HSE06-D3(BJ) against r²SCAN+rVV10": {"on_each_member's_sign": {"agree": 2, "disagree": 0}, "on_each_pair's_order": {"agree": 1, "disagree": 0}, "mean_difference": 0.03, "mean_absolute_difference_as_percent_of_the_mean_size": 1.0, "mean_absolute_difference_in_changes_between_members_as_percent_of_their_mean_size": 5.6}, "rev-vdW-DF2 against r²SCAN+rVV10": {"on_each_member's_sign": {"agree": 2, "disagree": 0}, "on_each_pair's_order": {"agree": 1, "disagree": 0}, "mean_difference": -0.115, "mean_absolute_difference_as_percent_of_the_mean_size": 3.9, "mean_absolute_difference_in_changes_between_members_as_percent_of_their_mean_size": 4.7}, "ωB97M-V against r²SCAN+rVV10": {"on_each_member's_sign": {"agree": 2, "disagree": 0}, "on_each_pair's_order": {"agree": 1, "disagree": 0}, "mean_difference": -0.015, "mean_absolute_difference_as_percent_of_the_mean_size": 0.5, "mean_absolute_difference_in_changes_between_members_as_percent_of_their_mean_size": 0.9}, "CCSD(T) on a cluster against r²SCAN+rVV10": {"on_each_member's_sign": {"agree": 2, "disagree": 0}, "on_each_pair's_order": {"agree": 1, "disagree": 0}, "mean_difference": 0.16, "mean_absolute_difference_as_percent_of_the_mean_size": 5.5, "mean_absolute_difference_in_changes_between_members_as_percent_of_their_mean_size": 0.0}, "RPBE against r²SCAN+rVV10": {"on_each_member's_sign": {"agree": 2, "disagree": 0}, "on_each_pair's_order": {"agree": 1, "disagree": 0}, "mean_difference": 0.755, "mean_absolute_difference_as_percent_of_the_mean_size": 25.8, "mean_absolute_difference_in_changes_between_members_as_percent_of_their_mean_size": 6.5}}}, {"quantity": "the saddle's energy from the gas, in eV", "methods_and_checks": ["A model of a step in thermal atomic layer etching. Materials and reagents are varied systematically, so this pair needn't be a known or workable etch. A star marks what is bound to the surface. Each gas is the one written molecule, though some would condense or form dimers, as those of Al and Ga do strongly. Plane-wave PAW DFT on slabs in the DFT code, with no zero-point terms. A learned potential proposed the structures, r²SCAN+rVV10 converged them, and any other method is a single point on those. This sort missed our check against the temperatures at which chlorosilanes begin to exchange Cl for F on fluoride powders, which tests only an order. Over 14 cases, the path's highest point over the free reagent in r²SCAN+rVV10 put 16 of 22 like pairs (73%) in the measured order, where the mark was 75% and chance gives 50%. No other reagent or sort of surface was tested. Si(CH₃)₄, which doesn't react, lay above SiCl₄ on 5 of the 5 fluorides that have both values, where the mark was 5 of 6. No single step's measured barrier was found. RPBE has no dispersion term, so can put a state that dispersion binds, as it does a large adsorbed molecule, far too high. The methods' agreement is therefore also counted without it. A value “on a cluster” is a hybrid's on the slab, corrected to the named method on a cluster that is cut from it, and so isn't independent of that hybrid's. A search with twice the effort and another seed led DFT to a highest saddle or a product over 0.1 eV lower in 8 of 28 repeated cases (by up to 1.19 eV), and to another sort of outcome in 3. On bare oxides alone, it found a lower one in 4 of 7. "], "members": [{"member": "CH₃", "note": "F* + Si(CH₃)₄ → CH₃* + SiF(CH₃)₃. Si goes to a terminal F of the same Si atom. Its own record lists a doubt.", "r²SCAN+rVV10": 3.09, "CCSD(T) on a cluster": 3.21, "HSE06-D3(BJ)": 3.09, "rev-vdW-DF2": 3.01, "RPBE": 4.18, "ωB97M-V": 3.03}, {"member": "Cl", "note": "F* + SiCl₄ → Cl* + SiFCl₃. Si goes to a terminal F of the same Si atom. Its own record lists a doubt.", "r²SCAN+rVV10": 2.01, "CCSD(T) on a cluster": 2.15, "HSE06-D3(BJ)": 1.93, "rev-vdW-DF2": 1.98, "RPBE": 3.18, "ωB97M-V": 1.97}], "agreement": {"margin": 0.03, "all methods but CCSD(T) on a cluster and RPBE": {"on_each_member's_sign": {"agree": 2, "disagree": 0}, "on_each_pair's_order": {"agree": 1, "disagree": 0}}, "all methods": {"on_each_member's_sign": {"agree": 2, "disagree": 0}, "on_each_pair's_order": {"agree": 1, "disagree": 0}}, "HSE06-D3(BJ) against r²SCAN+rVV10": {"on_each_member's_sign": {"agree": 2, "disagree": 0}, "on_each_pair's_order": {"agree": 1, "disagree": 0}, "mean_difference": -0.04, "mean_absolute_difference_as_percent_of_the_mean_size": 1.6, "mean_absolute_difference_in_changes_between_members_as_percent_of_their_mean_size": 7.4}, "rev-vdW-DF2 against r²SCAN+rVV10": {"on_each_member's_sign": {"agree": 2, "disagree": 0}, "on_each_pair's_order": {"agree": 1, "disagree": 0}, "mean_difference": -0.055, "mean_absolute_difference_as_percent_of_the_mean_size": 2.2, "mean_absolute_difference_in_changes_between_members_as_percent_of_their_mean_size": 4.6}, "ωB97M-V against r²SCAN+rVV10": {"on_each_member's_sign": {"agree": 2, "disagree": 0}, "on_each_pair's_order": {"agree": 1, "disagree": 0}, "mean_difference": -0.05, "mean_absolute_difference_as_percent_of_the_mean_size": 2.0, "mean_absolute_difference_in_changes_between_members_as_percent_of_their_mean_size": 1.9}, "CCSD(T) on a cluster against r²SCAN+rVV10": {"on_each_member's_sign": {"agree": 2, "disagree": 0}, "on_each_pair's_order": {"agree": 1, "disagree": 0}, "mean_difference": 0.13, "mean_absolute_difference_as_percent_of_the_mean_size": 5.1, "mean_absolute_difference_in_changes_between_members_as_percent_of_their_mean_size": 1.9}, "RPBE against r²SCAN+rVV10": {"on_each_member's_sign": {"agree": 2, "disagree": 0}, "on_each_pair's_order": {"agree": 1, "disagree": 0}, "mean_difference": 1.13, "mean_absolute_difference_as_percent_of_the_mean_size": 44.3, "mean_absolute_difference_in_changes_between_members_as_percent_of_their_mean_size": 7.4}}}, {"quantity": "the adsorption energy, in eV", "methods_and_checks": ["A model of a step in thermal atomic layer etching. Materials and reagents are varied systematically, so this pair needn't be a known or workable etch. A star marks what is bound to the surface. Each gas is the one written molecule, though some would condense or form dimers, as those of Al and Ga do strongly. Plane-wave PAW DFT on slabs in the DFT code, with no zero-point terms. A learned potential proposed the structures, r²SCAN+rVV10 converged them, and any other method is a single point on those. This sort missed our check against the temperatures at which chlorosilanes begin to exchange Cl for F on fluoride powders, which tests only an order. Over 14 cases, the path's highest point over the free reagent in r²SCAN+rVV10 put 16 of 22 like pairs (73%) in the measured order, where the mark was 75% and chance gives 50%. No other reagent or sort of surface was tested. Si(CH₃)₄, which doesn't react, lay above SiCl₄ on 5 of the 5 fluorides that have both values, where the mark was 5 of 6. No single step's measured barrier was found. RPBE has no dispersion term, so can put a state that dispersion binds, as it does a large adsorbed molecule, far too high. The methods' agreement is therefore also counted without it. A value “on a cluster” is a hybrid's on the slab, corrected to the named method on a cluster that is cut from it, and so isn't independent of that hybrid's. A search with twice the effort and another seed led DFT to a highest saddle or a product over 0.1 eV lower in 8 of 28 repeated cases (by up to 1.19 eV), and to another sort of outcome in 3. On bare oxides alone, it found a lower one in 4 of 7. "], "members": [{"member": "CH₃", "note": "F* + Si(CH₃)₄ → CH₃* + SiF(CH₃)₃. Its own record lists a doubt.", "r²SCAN+rVV10": -0.37, "CCSD(T) on a cluster": -0.4, "HSE06-D3(BJ)": -0.43, "rev-vdW-DF2": -0.31, "RPBE": 0.27, "ωB97M-V": -0.4}, {"member": "Cl", "note": "F* + SiCl₄ → Cl* + SiFCl₃. Its own record lists a doubt.", "r²SCAN+rVV10": -0.39, "CCSD(T) on a cluster": -0.4, "HSE06-D3(BJ)": -0.46, "rev-vdW-DF2": -0.32, "RPBE": 0.24, "ωB97M-V": -0.42}], "agreement": {"margin": 0.03, "all methods but CCSD(T) on a cluster and RPBE": {"on_each_member's_sign": {"agree": 2, "disagree": 0}, "on_each_pair's_order": {"agree": 0, "disagree": 0, "too_close_to_tell": 1}}, "all methods": {"on_each_member's_sign": {"agree": 0, "disagree": 2}, "on_each_pair's_order": {"agree": 0, "disagree": 0, "too_close_to_tell": 1}}, "HSE06-D3(BJ) against r²SCAN+rVV10": {"on_each_member's_sign": {"agree": 2, "disagree": 0}, "on_each_pair's_order": {"agree": 0, "disagree": 0, "too_close_to_tell": 1}, "mean_difference": -0.065, "mean_absolute_difference_as_percent_of_the_mean_size": 17.1, "mean_absolute_difference_in_changes_between_members_as_percent_of_their_mean_size": null}, "rev-vdW-DF2 against r²SCAN+rVV10": {"on_each_member's_sign": {"agree": 2, "disagree": 0}, "on_each_pair's_order": {"agree": 0, "disagree": 0, "too_close_to_tell": 1}, "mean_difference": 0.065, "mean_absolute_difference_as_percent_of_the_mean_size": 17.1, "mean_absolute_difference_in_changes_between_members_as_percent_of_their_mean_size": null}, "ωB97M-V against r²SCAN+rVV10": {"on_each_member's_sign": {"agree": 2, "disagree": 0}, "on_each_pair's_order": {"agree": 0, "disagree": 0, "too_close_to_tell": 1}, "mean_difference": -0.03, "mean_absolute_difference_as_percent_of_the_mean_size": 7.9, "mean_absolute_difference_in_changes_between_members_as_percent_of_their_mean_size": null}, "CCSD(T) on a cluster against r²SCAN+rVV10": {"on_each_member's_sign": {"agree": 2, "disagree": 0}, "on_each_pair's_order": {"agree": 0, "disagree": 0, "too_close_to_tell": 1}, "mean_difference": -0.02, "mean_absolute_difference_as_percent_of_the_mean_size": 5.3, "mean_absolute_difference_in_changes_between_members_as_percent_of_their_mean_size": null}, "RPBE against r²SCAN+rVV10": {"on_each_member's_sign": {"agree": 0, "disagree": 2}, "on_each_pair's_order": {"agree": 0, "disagree": 0, "too_close_to_tell": 1}, "mean_difference": 0.635, "mean_absolute_difference_as_percent_of_the_mean_size": 167.1, "mean_absolute_difference_in_changes_between_members_as_percent_of_their_mean_size": null}}}, {"quantity": "the reaction energy, in eV", "methods_and_checks": ["A model of a step in thermal atomic layer etching. Materials and reagents are varied systematically, so this pair needn't be a known or workable etch. A star marks what is bound to the surface. Each gas is the one written molecule, though some would condense or form dimers, as those of Al and Ga do strongly. Plane-wave PAW DFT on slabs in the DFT code, with no zero-point terms. A learned potential proposed the structures, r²SCAN+rVV10 converged them, and any other method is a single point on those. This sort missed our check against the temperatures at which chlorosilanes begin to exchange Cl for F on fluoride powders, which tests only an order. Over 14 cases, the path's highest point over the free reagent in r²SCAN+rVV10 put 16 of 22 like pairs (73%) in the measured order, where the mark was 75% and chance gives 50%. No other reagent or sort of surface was tested. Si(CH₃)₄, which doesn't react, lay above SiCl₄ on 5 of the 5 fluorides that have both values, where the mark was 5 of 6. No single step's measured barrier was found. RPBE has no dispersion term, so can put a state that dispersion binds, as it does a large adsorbed molecule, far too high. The methods' agreement is therefore also counted without it. A value “on a cluster” is a hybrid's on the slab, corrected to the named method on a cluster that is cut from it, and so isn't independent of that hybrid's. A search with twice the effort and another seed led DFT to a highest saddle or a product over 0.1 eV lower in 8 of 28 repeated cases (by up to 1.19 eV), and to another sort of outcome in 3. On bare oxides alone, it found a lower one in 4 of 7. "], "members": [{"member": "CH₃", "note": "F* + Si(CH₃)₄ → CH₃* + SiF(CH₃)₃. Its own record lists a doubt.", "r²SCAN+rVV10": 0.09, "CCSD(T) on a cluster": 0.07, "HSE06-D3(BJ)": 0.03, "rev-vdW-DF2": 0.05, "RPBE": 0.2, "ωB97M-V": 0.04}, {"member": "Cl", "note": "F* + SiCl₄ → Cl* + SiFCl₃. Its own record lists a doubt.", "r²SCAN+rVV10": 0.12, "CCSD(T) on a cluster": 0.09, "HSE06-D3(BJ)": 0.05, "rev-vdW-DF2": 0.11, "RPBE": 0.24, "ωB97M-V": 0.08}], "agreement": {"margin": 0.03, "all methods but CCSD(T) on a cluster and RPBE": {"on_each_member's_sign": {"agree": 1, "disagree": 0, "too_close_to_tell": 1}, "on_each_pair's_order": {"agree": 0, "disagree": 0, "too_close_to_tell": 1}}, "all methods": {"on_each_member's_sign": {"agree": 1, "disagree": 0, "too_close_to_tell": 1}, "on_each_pair's_order": {"agree": 0, "disagree": 0, "too_close_to_tell": 1}}, "HSE06-D3(BJ) against r²SCAN+rVV10": {"on_each_member's_sign": {"agree": 1, "disagree": 0, "too_close_to_tell": 1}, "on_each_pair's_order": {"agree": 0, "disagree": 0, "too_close_to_tell": 1}, "mean_difference": -0.065, "mean_absolute_difference_as_percent_of_the_mean_size": 61.9, "mean_absolute_difference_in_changes_between_members_as_percent_of_their_mean_size": null}, "rev-vdW-DF2 against r²SCAN+rVV10": {"on_each_member's_sign": {"agree": 2, "disagree": 0}, "on_each_pair's_order": {"agree": 0, "disagree": 0, "too_close_to_tell": 1}, "mean_difference": -0.025, "mean_absolute_difference_as_percent_of_the_mean_size": 23.8, "mean_absolute_difference_in_changes_between_members_as_percent_of_their_mean_size": null}, "ωB97M-V against r²SCAN+rVV10": {"on_each_member's_sign": {"agree": 2, "disagree": 0}, "on_each_pair's_order": {"agree": 0, "disagree": 0, "too_close_to_tell": 1}, "mean_difference": -0.045, "mean_absolute_difference_as_percent_of_the_mean_size": 42.9, "mean_absolute_difference_in_changes_between_members_as_percent_of_their_mean_size": null}, "CCSD(T) on a cluster against r²SCAN+rVV10": {"on_each_member's_sign": {"agree": 2, "disagree": 0}, "on_each_pair's_order": {"agree": 0, "disagree": 0, "too_close_to_tell": 1}, "mean_difference": -0.025, "mean_absolute_difference_as_percent_of_the_mean_size": 23.8, "mean_absolute_difference_in_changes_between_members_as_percent_of_their_mean_size": null}, "RPBE against r²SCAN+rVV10": {"on_each_member's_sign": {"agree": 2, "disagree": 0}, "on_each_pair's_order": {"agree": 0, "disagree": 0, "too_close_to_tell": 1}, "mean_difference": 0.115, "mean_absolute_difference_as_percent_of_the_mean_size": 109.5, "mean_absolute_difference_in_changes_between_members_as_percent_of_their_mean_size": null}}}]}